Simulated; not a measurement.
{"formula": "La2Ni8RhAl", "space_group": "Cmmm", "property": "magnetic ground state among collinear orders", "method": {"name": "r²SCAN", "program": "dft", "known_error": "On metals of V to Ni other than oxides and halides in our tests, it told rightly whether a magnet has a net moment or is an antiferromagnet in 82 of 96, made strong magnets' net moments 14% too large on average, and gave moments to 13 of 22 that have no magnetic order. Its competing phases and elements may have used any of our builds. Put on one zero, their energies agreed within 0.13 meV per atom in nine of ten, but about one magnetic run in fifty ended in another state."}, "notes": ["The moments are spins alone, and a site's is that within a sphere whose radius is about 0.4 of its atom's shortest bond.", "A label such as Ni1 counts that element's sites, in the structure's order.", "Moments that are too large can reverse the polarisation's sign, as they do in iron.", "In our tests r²SCAN made most magnetic metals' net moments too large, a few by over half. A weak moment can be several times too large, and even a large one may not be real."], "caution": "Some of these results are doubtful; see the notes after them.", "structure": {"cell": {"a": 5.001, "b": 8.756, "c": 8.046}, "sites": [["La", "4k", 0, 0, 0.2339], ["Ni", "4e", 0.25, 0.25, 0], ["Ni", "4f", 0.25, 0.25, 0.5], ["Ni", "8n", 0, 0.3243, 0.2536], ["Rh", "2b", 0.5, 0, 0], ["Al", "2c", 0.5, 0, 0.5]], "relaxed_in": "r²SCAN", "starting_structure": "a calculated one, made by putting other elements into a structure from the Materials Project or the Crystallography Open Database and relaxing it with the learned potential PET-OMat"}, "values": {"magnetic_order": "ferromagnetic", "kind_of_order_is_decided_in_this_method": true, "net_moment_μB_per_formula_unit": 2.07, "magnetisation_T": 0.14, "site_moments_μB": {"La": -0.04, "Ni1": 0.5, "Ni2": 0.2, "Ni3": 0.23, "Rh": 0.29}, "spin_polarisation_at_fermi_level_percent": -34, "list_of_orders": [{"order": "parallel spins", "energy_meV_per_magnetic_atom": 0}, {"order": "no moments", "energy_meV_per_magnetic_atom": 14.6}]}, "ground_state": {"method": "r²SCAN", "program": "dft", "energy_above_hull_meV_per_atom": 51}, "notes_on_the_results": {"notes": ["By their coarse meshes of k-points, the list's energies can be several meV off.", "The polarisation is averaged over about 0.1 eV, and is negative since it favours the minority spin.", "DFT often gives a metal weak moments that the real one lacks, so this one's may not be real.", "This is the lowest state found from ten collinear starts. The list's distances and energies, per magnetic atom, are from rougher runs with fewer k-points, on the structure relaxed from parallel spins. With the two compared states relaxed and with the full k-points, the best other state lies 15.0 meV per magnetic atom higher. The atoms that count as magnetic here are 1/4 of the Ni and all of the Rh."]}}